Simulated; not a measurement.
{"formula": "Li3AlGeO5", "space_group": "Pna2_1", "property": "electric field gradients and quadrupole couplings", "method": {"name": "r²SCAN", "program": "dft", "known_error": "In our tests on 74 crystals, 83 quadrupole couplings of various elements lay typically 10% from the measured ones, and within 25% four times in five, though small ones can be far off."}, "notes": ["The gradients are for atoms at rest. Vzz is the tensor's principal value of largest size. A coupling is the size of eQVzz/h, for the isotope's tabulated quadrupole moment Q (Stone, IAEA, INDC(NDS)-0833, 2021). A site's number counts its element's sites in the structure's order.", "The remaining notes are on the crystal's structure and ground state.", "The gap in r²SCAN is typically 20 to 30% too narrow, by our tests."], "caution": "Some of these results are doubtful; see the notes after them.", "structure": {"cell": {"a": 5.381, "b": 15.744, "c": 4.874}, "sites": [["Li", "4a", 0.1607, 0.0036, 0], ["Li", "4a", 0.1652, 0.1987, 0.0027], ["Li", "4a", 0.1798, 0.5991, 0.0026], ["Al", "4a", 0.1738, 0.7983, 0.0033], ["Ge", "4a", 0.1604, 0.4029, 0.9987], ["O", "4a", 0.1396, 0.2113, 0.4079], ["O", "4a", 0.1471, 0.6032, 0.4003], ["O", "4a", 0.1831, 0.9928, 0.3965], ["O", "4a", 0.1851, 0.8094, 0.3674], ["O", "4a", 0.1877, 0.3909, 0.3634]], "relaxed_in": "r²SCAN", "starting_structure": "a calculated one from the Materials Project"}, "values": {"sites": {"Li1": {"Vzz_1e21_V_per_m2": 0.125, "asymmetry": 0.41, "isotope": "7Li", "quadrupole_coupling_size_MHz": 0.121, "highest_NQR_line_MHz": 0.062}, "Li2": {"Vzz_1e21_V_per_m2": -0.134, "asymmetry": 0.23, "isotope": "7Li", "quadrupole_coupling_size_MHz": 0.13, "highest_NQR_line_MHz": 0.065}, "Li3": {"Vzz_1e21_V_per_m2": 0.14, "asymmetry": 0.88, "isotope": "7Li", "quadrupole_coupling_size_MHz": 0.136, "highest_NQR_line_MHz": 0.076}, "Al": {"Vzz_1e21_V_per_m2": -1.21, "asymmetry": 0.35, "Vzz_axis": "at 25° to its shortest bond (to O)", "isotope": "27Al", "quadrupole_coupling_size_MHz": 4.28, "highest_NQR_line_MHz": 1.25}, "Ge": {"Vzz_1e21_V_per_m2": -9.6, "asymmetry": 0.82, "isotope": "73Ge", "quadrupole_coupling_size_MHz": 45.5, "highest_NQR_line_MHz": 7.16}, "O1": {"Vzz_1e21_V_per_m2": 3.22, "asymmetry": 0.62, "isotope": "17O", "quadrupole_coupling_size_MHz": 1.99, "highest_NQR_line_MHz": 0.561}, "O2": {"Vzz_1e21_V_per_m2": 9.4, "asymmetry": 0.06, "isotope": "17O", "quadrupole_coupling_size_MHz": 5.82, "highest_NQR_line_MHz": 1.75}, "O3": {"Vzz_1e21_V_per_m2": 9.86, "asymmetry": 0.04, "isotope": "17O", "quadrupole_coupling_size_MHz": 6.1, "highest_NQR_line_MHz": 1.83}, "O4": {"Vzz_1e21_V_per_m2": 7.34, "asymmetry": 0.52, "isotope": "17O", "quadrupole_coupling_size_MHz": 4.54, "highest_NQR_line_MHz": 1.3}, "O5": {"Vzz_1e21_V_per_m2": 7.86, "asymmetry": 0.39, "isotope": "17O", "quadrupole_coupling_size_MHz": 4.87, "highest_NQR_line_MHz": 1.42}}}, "ground_state": {"method": "r²SCAN", "program": "dft", "energy_above_hull_meV_per_atom": 0, "magnetic_order": "none"}, "notes_on_the_results": {"notes": ["By Löwdin's projections, Al's p orbital along the axis of Vzz holds 0.42 electrons, and the two across it 0.41 each on average. These counts move charge from anions to cations, so they compare only between sites with like neighbours, and to about 0.03 electron. In our tests an imbalance of under 0.2 electron followed the gradient poorly.", "Where the asymmetry is near 1, Vzz's sign and axis say little."]}, "run_times": {"this_property": ["r²SCAN single point with electric field gradients (40 atoms, 100 k-points): 16 s on 16 vCPUs (AMD EPYC).", "r²SCAN single point (40 atoms, 100 k-points): 18 s on 16 vCPUs (AMD EPYC).", "Together these used 9.1 vCPU-minutes."]}}